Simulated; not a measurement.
{"formula": "SrSnO3", "space_group": "Pnma", "property": "point defect", "of": {"defect": "O vacancy", "site": ["O", "4c", 0.4865, 0.25, 0.5673]}, "method": {"name": "DD-RSH-CAM supercell at one k-point, with the atoms held where r²SCAN left them after a search in PBEsol, and corrected for its size", "program": "VASP 6.6.1, with our DFT code for the band gap and the permittivities, and pydefect 0.10.1 for the correction", "known_error": "Seven anion vacancies' levels were 0.2 eV from measured ones on average."}, "notes": ["VASP then ran DD-RSH-CAM on three of the defect's structures and on the perfect cell, with the atoms held. Those are the states that were stable in r²SCAN or might become so, and the hybrid hasn't tested any other charge. The valence-band top is the perfect cell's highest level, moved by r²SCAN's step from its k-point to the true top, and the gap of 4.9 eV is DD-RSH-CAM's by our DFT code. These values leave out spin–orbit coupling, which hardly changes the ground state's gap. DD-RSH-CAM's share of exact exchange falls from 100% at short range to 25% at long range, which is the inverse of the crystal's electronic permittivity, and is half way between at 0.3 Å.", "The remaining notes are on the crystal's structure and ground state.", "The gap in r²SCAN is typically 20 to 30% too narrow, by our tests."], "caution": "Some of these results are doubtful; see the notes after them.", "structure": {"cell": {"a": 5.73, "b": 8.087, "c": 5.721}, "sites": [["Sr", "4c", 0.0268, 0.25, 0.4944], ["Sn", "4a", 0, 0, 0], ["O", "4c", 0.4865, 0.25, 0.5673], ["O", "8d", 0.2178, 0.5354, 0.7174]], "relaxed_in": "r²SCAN", "starting_structure": "a measured one from the Crystallography Open Database"}, "values": {"host_band_gap_eV": 4.85, "stable_charges": [2, 1, 0], "further_charges_may_be_stable": true, "transition_levels": [{"charges": "+2/+1", "above_valence_band_eV": 3.56, "below_conduction_band_eV": 1.29}, {"charges": "+1/0", "above_valence_band_eV": 3.73, "below_conduction_band_eV": 1.12}]}, "ground_state": {"method": "r²SCAN", "program": "our DFT code", "energy_above_hull_meV_per_atom": 0, "magnetic_order": "none"}, "notes_on_the_results": {"notes": ["Charges from +2 to 0 were calculated, in a supercell of 80 atoms whose images lie 11.4 Å apart. There, at one mean-value k-point, away from Γ, VASP relaxed seven defect structures with PBEsol, and then, with r²SCAN, the best at each charge that the defect held. A relaxation stops, often at its first step in the second functional, once it is predicted to gain under 4 meV more in the first or 8 meV in the second, and that gain is counted. One that runs out of steps may have up to 50 meV left. The size correction (after Kumagai and Oba) uses a static permittivity of 14.5 to 17.0 by axis. Of two sites it is on the one that is lowest at a charge of +2, by 0.00 eV in PBEsol. Its other charges were started only there, and on another site its levels may differ.", "As the Fermi level rises through the gap, the defect's charge goes from +2 to +1, then 0. (+2/+1) lies 3.56 eV above the valence-band top and 1.29 eV below the conduction-band bottom. (+1/0) lies 3.73 eV above the valence-band top and 1.12 eV below the conduction-band bottom. No negative state was found to be stable in the gap.", "Counting from the valence-band top, the study from r²SCAN's energies, in HSE06's gap of 3.5 eV, has (+2/+1) at 2.51 eV; (+1/0) at 2.71 eV. That puts (+2/+1) 1.03 eV and (+1/0) 0.82 eV below HSE06's conduction-band bottom.", "At a charge of +2, its 2 nearest Sn (at first 2.06 Å away) move about 0.2 Å outwards. At a charge of +1, with one unpaired electron and 49% of the atoms' spin on two Sn and three O, its 2 nearest Sn (at first 2.06 Å away) move about 0.05 Å outwards. At a charge of 0, its 2 nearest Sn (at first 2.06 Å away) move about 0.15 Å inwards.", "At a charge of +2, DD-RSH-CAM leaves a force of 0.8 eV/Å, net of any in the perfect cell, on an atom, so that state might gain up to some tenths of an eV by relaxing.", "No run was made at a negative charge, since the search stops where PBEsol shows no level of the defect's own for more electrons, so such a state isn't ruled out.", "The charge +1 is stable by only 0.08 eV, which is within this method's error, so it may not be stable at all. In our tests on nine oxides of Zn, Cd or main-group metals, DD-RSH-CAM's gap was always wider than the measured one, by 0.7 eV on average. So this gap may be too wide, and levels may lie nearer one edge or both than is given."]}, "run_times": {"this_property": ["Our DFT code, r²SCAN DFPT permittivity and Born charges with their ground state (20 atoms, 72 k-points, further k-points of its own for the field's response): 45 s on 16 vCPUs (Intel Xeon).", "Our DFT code, RPA@r²SCAN dielectric matrix at one q-point with its ground state (20 atoms, 2 k-points, 1,106 empty bands, 150 eV screening cutoff): 18 s on 16 vCPUs (AMD EPYC).", "Our DFT code, DD-RSH-CAM single point (20 atoms, 32 k-points): 34 s on 16 vCPUs (AMD EPYC).", "Our DFT code, r²SCAN single point (20 atoms, 36 k-points): 25 s on 4 vCPUs (Intel Xeon Platinum 8259CL).", "Our DFT code, HSE06 single point (20 atoms, 32 k-points): 49 s on 16 vCPUs (AMD EPYC).", "Our DFT code, r²SCAN single point with band energies (20 atoms, 64 k-points, bands at 4 k-points): 11 s on 16 vCPUs (AMD EPYC).", "Our DFT code, r²SCAN DFPT Γ-point phonons, permittivity and Born charges with their ground state (20 atoms, 72 k-points, further k-points of its own for the field's response): 73 s on 16 vCPUs (Intel Xeon).", "pydefect, finite-size charge corrections, 9 runs: 2 to 4 s each on 4 vCPUs, summing to 22 s.", "Its runs, timed or not, include those on the perfect crystal, and the semilocal search for the defect's structures."]}}